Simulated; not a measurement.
{"formula": "AlSnS2", "space_group": "C2/c", "property": "Mössbauer parameters", "of": {"nucleus": "119Sn"}, "method": {"name": "r²SCAN+rVV10", "program": "dft", "known_error": "In our tests its isomer shifts missed 27 measured ones by 0.12 mm/s on average, and its splittings were typically a quarter off, and too large for tin(II)."}, "notes": ["The parameters are for atoms at rest. Velocities are for the γ ray of 23.87 keV. The splitting has the sign of eQVzz, for the excited level's tabulated quadrupole moment Q of −132 mb (Stone, IAEA, INDC(NDS)-0833, 2021). A site's number counts its element's sites in the structure's order.", "The isomer shift is against CaSnO₃ or SnO₂, from the density at the nucleus by a straight line that is fitted to the measured shifts of 27 sites. How well it ranks similar crystals hasn't been tested.", "Spin–orbit coupling is left out, which can move the gradients at and beside Sn. In our tests it moved some heavy elements' by next to nothing, and Bi's in Bi₂Se₃ by over half."], "caution": "The crystal's structure or ground state is in some doubt; see the notes after the results.", "structure": {"cell": {"a": 10.112, "b": 10.195, "c": 15.135, "beta": 89.21}, "sites": [["Al", "8f", 0.1169, 0.2461, 0.1624], ["Al", "8f", 0.123, 0.0075, 0.8267], ["Sn", "8f", 0.072, 0.4269, 0.5625], ["Sn", "8f", 0.231, 0.3015, 0.3813], ["S", "4e", 0, 0.3808, 0.25], ["S", "4e", 0, 0.8548, 0.25], ["S", "8f", 0.0266, 0.136, 0.4232], ["S", "8f", 0.2436, 0.3821, 0.0781], ["S", "8f", 0.2465, 0.3815, 0.7608]], "relaxed_in": "r²SCAN+rVV10", "starting_structure": "a calculated one from the Alexandria database"}, "values": {"sites": {"Sn1": {"isomer_shift_mm_per_s": 2.83, "quadrupole_splitting_mm_per_s": 2.39, "Vzz_1e21_V_per_m2": -27.2, "asymmetry": 0.6, "Vzz_axis": "at 89° to its shortest bond (to S)"}, "Sn2": {"isomer_shift_mm_per_s": 3.44, "quadrupole_splitting_mm_per_s": 0.65, "Vzz_1e21_V_per_m2": -7.41, "asymmetry": 0.6, "Vzz_axis": "at 73° to its shortest bond (to S)"}}, "mean_isomer_shift_mm_per_s": 3.14}, "ground_state": {"method": "r²SCAN+rVV10", "program": "dft", "energy_above_hull_meV_per_atom": 104, "magnetic_order": "none"}, "notes_on_the_results": {"notes": ["By Löwdin's projections, Sn1's valence shell holds 1.65 s and 2.17 p electrons, of which the p orbital along the axis of Vzz holds 0.92 electrons, and the two across it 0.62 each on average; Sn2's valence shell holds 1.82 s and 1.76 p electrons, of which the p orbital along the axis of Vzz holds 0.66 electrons, and the two across it 0.55 each on average. These counts move charge from anions to cations, so they compare only between sites with like neighbours, and to about 0.03 electron. In our tests such counts followed large changes of a gradient, but not always those of about 10%. In a few test crystals an s electron was worth about +3.6 mm/s of shift, and a p electron −0.4.", "The remaining notes are on the crystal's structure and ground state.", "Started from a learned potential's guess instead, DFT relaxes the crystal into another form, with space group C2/c and 24.64 Å³ per atom, which is 26 meV per atom lower, and which the energy above the hull doesn't count.", "In r²SCAN+rVV10, a gap as narrow as this crystal's is often half the real one, or less."]}, "run_times": {"this_property": ["r²SCAN+rVV10 single point with electric field gradients (32 atoms, 48 k-points): 28 s on 16 vCPUs (Intel Xeon).", "r²SCAN+rVV10 single point (32 atoms, 48 k-points): 44 s on 16 vCPUs (Intel Xeon).", "Together these used 19 vCPU-minutes."]}}